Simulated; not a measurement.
{"formula": "Na2Ag2ThS4", "space_group": "C2/m", "property": "band gap", "method": {"name": "HSE06, without phonons or spin–orbit coupling, but for the values that name the coupling", "program": "dft", "known_error": "In our tests on 80 compounds of Cu or Ag, HSE06 missed the measured gap by 0.35 eV on average, and was usually too narrow."}, "notes": ["The change that spin–orbit coupling makes to the gap is from HSE06 made self-consistent with it."], "values": {"band_gap_eV": 2.57, "gap_type": "direct", "valence_top_at": "Γ", "conduction_bottom_at": "Γ", "least_direct_gap_eV": 2.57, "band_gap_with_spin_orbit_eV": 2.56, "least_direct_gap_with_spin_orbit_eV": 2.56}, "structure": {"cell": {"a": 15.14, "b": 4.1, "c": 7.659, "beta": 118.69}, "sites": [["Na", "4i", 0.1536, 0, 0.549], ["Ag", "4i", 0.3239, 0, 0.0388], ["Th", "2a", 0, 0, 0], ["S", "4i", 0.2112, 0, 0.2123], ["S", "4i", 0.4879, 0, 0.7383]], "relaxed_in": "r²SCAN", "starting_structure": "a calculated one from the Alexandria database"}, "ground_state": {"method": "r²SCAN", "program": "dft", "energy_above_hull_meV_per_atom": 48, "band_gap_eV": 2.04, "band_gap_with_spin_orbit_eV": 2.03, "magnetic_order": "none"}, "run_times": {"this_property": ["HSE06 single point with band energies (9 atoms, 48 k-points, bands at 3 k-points): 15 s on 16 vCPUs (Intel Xeon).", "HSE06 single point (9 atoms, 30 k-points): 8 s on 16 vCPUs (Intel Xeon).", "HSE06+SOC single point (9 atoms, 30 k-points): 94 s on 16 vCPUs (Intel Xeon).", "Together these used 31 vCPU-minutes."]}}